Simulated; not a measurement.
{"formula": "Sr4BiSbO", "space_group": "Cmcm", "property": "orbital make-up of the electronic states", "method": {"name": "r²SCAN+rVV10, with Löwdin's projections of the states", "program": "our DFT code", "known_error": "In our tests on 61 crystals, our DFT code and VASP agreed within 0.05 eV on a centre and 1 point on a share nine times in ten, but another choice of orbitals often changes a share by 10 to 60% of itself, and typically moves a centre by 0.1 eV, or by 0.3 for an early metal's d and 0.7 for a metal's p."}, "notes": ["Our DFT code projects the states on free atoms' orbitals, made orthogonal by Löwdin's method, and our own script averages over energy, so counts and shares are approximate.", "A shell's centre is the mean energy of the middle 80% of its filled states, over all its element's atoms, and its marks are the means around their 10% and 90% points. Its count includes its share of the bonds, so a formally empty shell has one too.", "What a shell has below the lowest energy that is counted, as in the 2s bands of N, O and F, is left out, so its count can be short.", "Energies are from the valence-band top, and states are counted down to −12 eV, or −17 for Bi 6s and Sb 5s. A shell may have gaps between its marks, so its centre is a mean and needn't be a level. Weight in a distant band can pull a mark far out, and the centre too.", "The shares of the highest filled and the lowest empty state are means over any states that are degenerate with them. Those within 0.3 eV can differ, since a flatter band nearby can outweigh that state.", "The rest of the states lies in shells that aren't named, such as most elements' outer s, or in no orbital, as between the atoms. Most metals' empty p shells aren't projected on, so their neighbours' counts and shares take in part of that weight.", "The empty d shell of Sr is projected on for the shares, and not for the counts.", "The d shell of Sr is wide enough to take in part of the neighbours' states, so its weight in the filled states can be too high.", "These states are calculated without spin–orbit coupling, which would split Bi 6p and Sb 5p.", "The remaining notes are on the crystal's structure and ground state.", "Without spin–orbit coupling, the gap in r²SCAN+rVV10 of a compound of Pb, Bi or Po can be far wider than the real one, as it is in PbTe and Bi₂Te₃.", "With spin–orbit coupling a gap in r²SCAN+rVV10 is usually too narrow, so it needn't be nearer the real one than the gap without."], "values": {"filled_shells": {"Bi 6s": {"electrons_per_atom": 1.8, "centre_eV": -9.72, "lower_mark_eV": -9.8, "upper_mark_eV": -9.6}, "Bi 6p": {"electrons_per_atom": 5.0, "centre_eV": -1.14, "lower_mark_eV": -2.1, "upper_mark_eV": -0.5}, "Sb 5s": {"electrons_per_atom": 1.8, "centre_eV": -8.15, "lower_mark_eV": -8.3, "upper_mark_eV": -7.9}, "Sb 5p": {"electrons_per_atom": 5.0, "centre_eV": -1.27, "lower_mark_eV": -2.1, "upper_mark_eV": -0.6}, "O 2p": {"electrons_per_atom": 5.4, "centre_eV": -3.2, "lower_mark_eV": -3.7, "upper_mark_eV": -2.4}}, "shares_within_0.3_eV_of_the_valence_band_top_percent": {"Bi 6p": 48, "Sb 5p": 34, "Sr 4d": 12, "O 2p": 2, "the rest": 3}, "shares_within_0.3_eV_of_the_conduction_band_bottom_percent": {"Sr 4d": 88, "Bi 6p": 3, "Sb 5p": 2, "the rest": 7}, "shares_of_the_highest_filled_state_percent": {"Bi 6p": 54, "Sb 5p": 33, "Sr 4d": 8, "O 2p": 3, "the rest": 2}, "shares_of_the_lowest_empty_state_percent": {"Sr 4d": 95, "the rest": 5}}, "structure": {"cell": {"a": 7.036, "b": 17.355, "c": 7.04}, "sites": [["Sr", "4c", 0, 0.079, 0.25], ["Sr", "4c", 0, 0.4147, 0.25], ["Sr", "8d", 0.25, 0.25, 0], ["Bi", "4c", 0, 0.6101, 0.25], ["Sb", "4c", 0, 0.887, 0.25], ["O", "4c", 0, 0.2545, 0.25]], "relaxed_in": "r²SCAN+rVV10", "starting_structure": "a calculated one from the Alexandria database"}, "ground_state": {"method": "r²SCAN+rVV10", "program": "our DFT code", "energy_above_hull_meV_per_atom": 1, "magnetic_order": "none"}, "run_times": {"this_property": ["Our DFT code, r²SCAN+rVV10 single point with density of states, 2 runs (14 atoms, 4×4×4 k-mesh, 648-point k-mesh for the density of states): 36 to 49 s each on 16 vCPUs (AMD EPYC).", "Of these, the runs added for the analysis of the shells (methods run: r²SCAN+rVV10) used 9.6 vCPU-minutes.", "Of these, the runs added for the analysis of the band edges (methods run: r²SCAN+rVV10) used 13 vCPU-minutes.", "A calculation may also rest on runs that weren't added for it."]}}